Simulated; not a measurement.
{"subject": "Diffusion of one Cr adatom at a B step (with a triangular microfacet) of Ti(0001)", "series": ["Adatoms at a B step (with a triangular microfacet) of Ti(0001), in which the adatom changes", "Cr adatoms at a B step (with a triangular microfacet) of metals' close-packed faces, in which the substrate's metal changes"], "substrate": "The cell has Ti₁₀₈ and one adatom, in 8.70 × 20.62 Å at 90°, and is 25.3 Å high. It was cut from the hcp crystal (a = 2.901 Å in PBEsol, and r²SCAN+rVV10's c/a of 1.580), with close-packed rows along x, and its lowest 54 atoms are held. The slab is the vicinal (1 0 -1 8) face, whose straight steps have no kinks and lie only four or five rows apart. In PBEsol the slab's moments of over 0.3 μB are of both signs. The clean slab was relaxed in each semilocal method, also from one random shake, which found nothing lower by over 0.02 eV. No other reconstruction was tried, whatever the real face does.", "method": {"PBEsol": "Plane-wave PAW in the DFT code, with a cutoff of 420 eV (the middle of a smooth one), 4 × 2 k-points shifted off Γ, Gaussian smearing of 0.15 eV extrapolated to zero, and a dipole correction. Spin is collinear, with a free moment. Each site and saddle is converged to 0.03 eV/Å on DFT's own forces, and each saddle's DFT curvature along its path is negative or nearly zero, unless a doubt says otherwise. Forces had an SCF tolerance of 1e-6 eV an atom, which is looser than the default. Each energy had the default, and the program's search for lower electronic states. In a magnetic slab that search keeps the order of the slab's moments.", "r²SCAN+rVV10": "Converged in the same way at its own lattice constant (+0.9%), with a cutoff of 510 eV. PBEsol's points didn't give its barriers, so it had a search of its own, from those paths.", "RPBE": "Converged in the same way at its own lattice constant (+2.3%), with a cutoff of 420 eV. PBEsol's points didn't give its barriers, so it had a search of its own, from those paths.", "search": "The learned potential PET-OMat-S v1.0.0, corrected to this case's 139 PBEsol points, proposed the structures. From 21 unlike places it found 5 sites and traced 4 paths between sites, and 1 exchange with one surface atom, of which DFT followed the lowest if it came within about 0.6 eV of the hops. Every energy here is DFT's, but which sites a saddle joins, and the stability of each point in other directions, rest on that corrected potential.", "left_out": "The energies have no zero-point or thermal part, and no spin–orbit coupling. The cell is neutral, and the surface has no defects but those named."}, "known_errors": ["Against 5 measured barriers along steps, r²SCAN+rVV10's median error is 35% (0.27 eV), and against 10 measured Ehrlich–Schwoebel barriers it is 0.15 eV (120% of their mean size), with 0.68 eV the worst. PBEsol's are 39% and 136%, and RPBE's 30% and 98%. Always guessing the median measured value would err by 18% and 0.05 eV (44%), so both miss our marks. It was noticed afterwards that one measured descent probably counts from a trap at the step's brink. Counted so, r²SCAN+rVV10's median error falls to 0.10 eV (85%), which still misses. Real steps have kinks, at which descent can be easier. On flat faces, mostly of metals, r²SCAN+rVV10's barriers have a median error of 26% against 87 measurements, which misses our mark of 20%.", "Against 26 measured adsorption energies of metal atoms, nearly all on metals, r²SCAN+rVV10's median error is 26% (0.53 eV; always guessing the measured median gives 15%), and it binds too strongly in 21. That misses our mark of 10%.", "A harder search from other starts, begun on another potential, was made for 7 random cases of this sort (1 slower one had not ended, and may do worse). It changed none of 27 barriers by over 0.03 eV, and 1 more had a value in only one of the searches. Rearranged structures are only met by chance, and it met one over 0.1 eV below the usual search's lowest in none of those cases.", "In 4 random cases at steps, one more layer with a finer k-mesh and more vacuum changed barriers by a mean of 0.02 eV (4% of their mean size) and at most 0.05 eV, and adsorption energies by a mean of 0.01 eV (1% or less of their mean size) and at most 0.01 eV. It changed one case's Ehrlich–Schwoebel barriers by more, from +0.09 to -0.06 eV by a hop, and from -0.07 to -0.16 by exchange. Wider terraces weren't tried. "], "meanings": "An adsorption energy is from the clean slab and the free atom, and is negative where the atom binds. The terrace's hop runs along the step, between the first and second rows behind the edge's own. A barrier for descending counts from the lowest site at the brink, or from the terrace's if the brink has none. An Ehrlich–Schwoebel barrier is the descent's saddle less that of the terrace's hop. In an exchange the adatom takes the place of an atom of the edge, and pushes it out to the step's foot. Exchange on the terrace and along the foot isn't covered, though on some (100) faces it is the terrace's easier move.", "doubts": ["Some of these results are doubtful; see the notes after them."], "energies_eV": {"barrier for hopping on the terrace": {"PBEsol": 0.02, "r²SCAN+rVV10": 0.039}, "barrier for hopping along the step's foot": {"PBEsol": 0.328, "RPBE": 0.028}, "barrier for descending by a hop": {"PBEsol": 1.335, "RPBE": 1.065}, "Ehrlich–Schwoebel barrier, by a hop": {"PBEsol": 1.398}, "barrier for descending by exchange": {"PBEsol": 0.243, "r²SCAN+rVV10": 0.41}, "Ehrlich–Schwoebel barrier, by exchange": {"PBEsol": 0.305, "r²SCAN+rVV10": 0.385}, "energy at the step's foot, from the terrace": {"PBEsol": -0.714, "r²SCAN+rVV10": -0.365, "RPBE": -0.32}, "adsorption energy at the step's foot": {"PBEsol": -4.062, "r²SCAN+rVV10": -3.276, "RPBE": -2.964}, "adsorption energy in the rearranged structure": {"PBEsol": -4.539}}, "not_found": ["RPBE has no barrier for hopping on the terrace, as it didn't converge on a saddle at the top of the path.", "r²SCAN+rVV10 has no barrier for descending by a hop, as it didn't converge on a saddle at the top of the path."], "agreement_between_methods": ["The barrier for hopping along the step's foot spans 0.300 eV among these 3 methods, or 212% of their mean size.", "The adsorption energy at the step's foot spans 1.098 eV among these 3 methods, or 32% of their mean size.", "Of descent by a hop and descent by exchange, descent by exchange is lower in PBEsol and RPBE.", "They agree on the sign of each energy that more than one of them gives."], "rates_per_second": {"about": "At 25, 100, 250 and 400 °C, for crossing one copy of that saddle from the site that its barrier counts from, by transition-state theory with no tunnelling or recrossing. Every method takes PBEsol's prefactors, which treat the adatom alone, on a held slab, as a quantum harmonic oscillator. The prefactors haven't been checked against measurements, and an error of 0.1 eV in a barrier changes a rate 49-fold at 25 °C and 5.6-fold at 400 °C.", "hopping on the terrace": {"prefactor": "1.6e12, 1.6e12, 1.6e12, 1.6e12 (from vibrations of 1.5, 2.6 and 4.6 THz at the site, and 2.3 and 4.9 THz across the saddle)", "note": "The barrier is under 3 kT from 25 °C in PBEsol and r²SCAN+rVV10. The motion is then no longer by separate hops, and the rate is only a scale.", "PBEsol": "7.4e11, 8.6e11, 1.0e12, 1.1e12", "r²SCAN+rVV10": "3.5e11, 4.8e11, 6.8e11, 8.2e11", "fastest_over_slowest": "2.1, 1.8, 1.5, 1.4"}, "hopping along the step's foot": {"prefactor": "4.2e12, 4.2e12, 4.1e12, 4.1e12 (from vibrations of 3.0, 3.7 and 5.4 THz at the site, and 3.3 and 4.4 THz across the saddle)", "note": "The barrier is under 3 kT from 25 °C in r²SCAN+rVV10 and RPBE. The motion is then no longer by separate hops, and the rate is only a scale.", "PBEsol": "1.2e7, 1.5e8, 2.9e9, 1.4e10", "r²SCAN+rVV10": "2.9e11, 4.9e11, 8.9e11, 1.3e12", "RPBE": "1.4e12, 1.7e12, 2.2e12, 2.5e12", "fastest_over_slowest": "1.2e5, 1.1e4, 7.8e2, 1.8e2"}, "descending by a hop": {"prefactor": "2.6e12, 2.6e12, 2.6e12, 2.6e12 (from vibrations of 1.7, 2.9 and 4.6 THz at the site, and 2.7 and 3.3 THz across the saddle)", "PBEsol": "7.2e-11, 2.4e-6, 3.6e-1, 2.6e2", "RPBE": "2.6e-6, 1.1e-2, 1.4e2, 2.8e4", "fastest_over_slowest": "3.7e4, 4.4e3, 4.0e2, 1.1e2"}, "descending by exchange": {"prefactor": "1.6e12, 1.6e12, 1.6e12, 1.6e12 (assumed to be that for hopping on the terrace, so these rates may be tenfold off or more)", "PBEsol": "1.3e8, 8.4e8, 7.3e9, 2.4e10", "r²SCAN+rVV10": "1.9e5, 4.7e6, 1.8e8, 1.4e9", "RPBE": "2.4e5, 5.6e6, 2.1e8, 1.5e9", "fastest_over_slowest": "6.7e2, 1.8e2, 41, 18"}}, "sites_and_saddles_in_PBEsol": {"terrace site": {"nearest_neighbours_A": "1 Ti at 2.44, 1 Ti at 2.48, 1 Ti at 2.80", "distance_beyond_the_edge's_row_A": -3.7, "height_over_the_edge's_row_A": 1.96, "most_displaced_atom_of_the_slab": "Ti, by 0.21 Å", "adatom's_Hirshfeld_moment_muB_along_the_top_layer's": -3.39, "change_in_the_work_function_eV": -0.15, "atoms_around_the_adatom_A": "Cr 0.00 0.00 0.00; Ti -0.50 -0.92 -2.20; Ti 0.95 1.59 -1.65; Ti -1.88 1.49 -1.45; Ti 2.25 -0.92 -1.93; Ti -3.35 -0.96 -1.98; Ti -0.53 3.93 -1.07"}, "saddle on the terrace": {"energy_over_the_terrace_site_eV": 0.02, "nearest_neighbours_A": "1 Ti at 2.47, 1 Ti at 2.59, 1 Ti at 2.63", "distance_beyond_the_edge's_row_A": -3.91, "height_over_the_edge's_row_A": 2.03, "most_displaced_atom_of_the_slab": "Ti, by 0.19 Å", "adatom's_Hirshfeld_moment_muB_along_the_top_layer's": -3.55, "change_in_the_work_function_eV": -0.15, "adatom's_rough_share_of_the_motion_along_the_path": 0.84, "atoms_around_the_adatom_A": "Cr 0.00 0.00 0.00; Ti 0.06 1.79 -1.70; Ti -1.33 -0.70 -2.11; Ti 1.44 -0.70 -2.08; Ti -2.79 1.71 -1.40; Ti 2.93 1.72 -1.41; Ti 0.06 -3.30 -2.51; Ti 0.07 0.45 -4.14"}, "site at the brink": {"energy_over_the_terrace_site_eV": 0.082, "nearest_neighbours_A": "1 Ti at 2.33, 2 Ti at 2.60", "distance_beyond_the_edge's_row_A": -1.31, "height_over_the_edge's_row_A": 1.83, "most_displaced_atom_of_the_slab": "Ti, by 0.29 Å", "adatom's_Hirshfeld_moment_muB_along_the_top_layer's": -3.19, "change_in_the_work_function_eV": -0.09, "atoms_around_the_adatom_A": "Cr 0.00 0.00 0.00; Ti 0.00 -0.80 -2.18; Ti 1.36 1.68 -1.44; Ti -1.36 1.68 -1.44; Ti 2.79 -0.68 -1.76; Ti -2.79 -0.68 -1.76"}, "saddle of the descent by a hop": {"energy_over_the_terrace_site_eV": 1.418, "nearest_neighbours_A": "1 Ti at 2.42, 1 Ti at 2.43", "distance_beyond_the_edge's_row_A": 0.78, "height_over_the_edge's_row_A": 1.3, "most_displaced_atom_of_the_slab": "Ti, by 0.35 Å", "adatom's_Hirshfeld_moment_muB_along_the_top_layer's": -3.63, "change_in_the_work_function_eV": -0.06, "adatom's_rough_share_of_the_motion_along_the_path": 0.86, "atoms_around_the_adatom_A": "Cr 0.00 0.00 0.00; Ti -1.74 -0.51 -1.61; Ti 1.77 -0.50 -1.59; Ti 0.03 -2.65 -1.70; Ti 0.03 0.54 -3.28; Ti -1.44 2.90 -2.68; Ti 1.48 2.90 -2.68"}, "saddle of the descent by exchange": {"energy_over_the_terrace_site_eV": 0.325, "nearest_neighbours_A": "1 Ti at 1.97, 1 Ti at 2.35", "distance_beyond_the_edge's_row_A": -1.03, "height_over_the_edge's_row_A": 1.32, "most_displaced_atom_of_the_slab": "Ti, by 0.40 Å", "adatom's_Hirshfeld_moment_muB_along_the_top_layer's": -0.02, "change_in_the_work_function_eV": -0.01, "adatom's_rough_share_of_the_motion_along_the_path": 0.26, "atoms_around_the_adatom_A": "Cr 0.00 0.00 0.00; Ti -0.68 1.55 -1.00; Ti 1.06 -1.38 -1.58; Ti -1.88 -1.08 -1.35; Ti 2.07 1.16 -1.07; Ti -0.35 -0.04 -3.43; Ti -3.60 1.27 -1.01; Ti 1.04 2.45 -3.13"}, "site at the step's foot": {"energy_over_the_terrace_site_eV": -0.714, "nearest_neighbours_A": "1 Ti at 2.02, 1 Ti at 2.40", "distance_beyond_the_edge's_row_A": 1.72, "height_over_the_edge's_row_A": -0.34, "most_displaced_atom_of_the_slab": "Ti, by 0.43 Å", "adatom's_Hirshfeld_moment_muB_along_the_top_layer's": 0.83, "change_in_the_work_function_eV": 0.03, "atoms_around_the_adatom_A": "Cr 0.00 0.00 0.00; Ti 0.00 -2.00 0.30; Ti 0.00 1.87 -1.50; Ti -1.42 -0.64 -1.98; Ti 1.42 -0.65 -1.98; Ti -2.84 -1.68 -0.03; Ti 2.84 -1.68 -0.03; Ti -2.83 1.62 -1.25; Ti 2.83 1.62 -1.25; Ti 0.00 -3.15 -2.44"}, "saddle along the step's foot": {"energy_over_the_terrace_site_eV": -0.385, "nearest_neighbours_A": "1 Ti at 2.48, 2 Ti at 2.60, 2 Ti at 2.72", "distance_beyond_the_edge's_row_A": 2.2, "height_over_the_edge's_row_A": -0.18, "most_displaced_atom_of_the_slab": "Ti, by 0.16 Å", "adatom's_Hirshfeld_moment_muB_along_the_top_layer's": -2.94, "change_in_the_work_function_eV": 0.04, "adatom's_rough_share_of_the_motion_along_the_path": 0.56, "atoms_around_the_adatom_A": "Cr 0.00 0.00 0.00; Ti 0.01 -1.08 -2.23; Ti -1.41 1.36 -1.70; Ti 1.43 1.35 -1.70; Ti -1.39 -2.32 -0.24; Ti 1.41 -2.32 -0.24; Ti -2.92 -1.12 -2.17; Ti 2.94 -1.12 -2.18; Ti 0.01 3.85 -1.01; Ti 0.01 1.06 -4.05"}, "rearranged structure": {"energy_over_the_terrace_site_eV": -1.19, "nearest_neighbours_A": "1 Ti at 2.21, 1 Ti at 2.38, 1 Ti at 2.41, 1 Ti at 2.47, 1 Ti at 2.53", "distance_beyond_the_edge's_row_A": -0.38, "height_over_the_edge's_row_A": -0.22, "most_displaced_atom_of_the_slab": "Ti, by 1.81 Å, with its neighbours 1 Cr at 2.21, 1 Ti at 2.63, 2 Ti at 2.76 Å", "adatom's_Hirshfeld_moment_muB_along_the_top_layer's": 0.0, "change_in_the_work_function_eV": -0.06, "atoms_around_the_adatom_A": "Cr 0.00 0.00 0.00; Ti -0.29 2.10 0.63; Ti -0.58 -1.12 -2.02; Ti 2.36 0.30 0.42; Ti 0.98 -2.27 -0.01; Ti 1.11 1.53 -1.67; Ti -2.70 0.04 0.22; Ti -1.75 1.52 -1.63; Ti -1.98 -2.44 -0.03; Ti 2.30 -0.97 -2.00; Ti -3.34 -1.11 -2.13; Ti -0.35 1.08 -4.00; Ti -0.35 3.97 -1.22"}}, "clean_surface": {"work_function_eV": {"PBEsol": 4.04, "r²SCAN+rVV10": 3.88, "RPBE": 3.73}, "largest_Hirshfeld_moment_of_an_atom_muB": {"PBEsol": 0.6, "r²SCAN+rVV10": 1.8, "RPBE": 1.23}}, "free_atom": {"moment_muB": {"PBEsol": 6.0, "r²SCAN+rVV10": 6.0, "RPBE": 6.0}}, "notes_on_the_results": {"doubts": ["The search in r²SCAN+rVV10 and RPBE ended with a site or path that DFT hadn't converged and that might change a barrier.", "In r²SCAN+rVV10 the routes are those of an earlier round of the search. The last round's corrected potential lost one of them, or put its site or top at a point that DFT hadn't converged, within 0.1 eV.", "The search met a structure in which the atom has gone beneath the surface, or displaced or reacted with its atoms, and which is 0.48 eV lower in PBEsol. So any barriers are those of a metastable adatom. In PBEsol that structure is the exchange's end.", "The separate search in r²SCAN+rVV10 and RPBE gave a lower barrier for hopping along the step's foot. Its saddle isn't quite PBEsol's, so the difference may be a missed path's, and not the functional's.", "The separate search in RPBE gave a lower barrier for descending by a hop. Its saddle isn't quite PBEsol's, so the difference may be a missed path's, and not the functional's.", "For the terrace site and saddle on the terrace, the program warned in PBEsol that it couldn't confirm the electronic state as the lowest.", "The methods give the adatom unlike spins at its lowest site, with 0.8 μB in PBEsol, 3.6 μB in r²SCAN+rVV10 and 3.0 μB in RPBE."]}, "run_times": ["r²SCAN+rVV10 relaxation of a bulk metal in the DFT code (2 atoms): 12 s on 8 vCPUs (AMD EPYC).", "r²SCAN+rVV10 relaxation of a clean slab (108 atoms): 9,922 s on 16 vCPUs (AMD EPYC).", "PBEsol relaxation of a bulk metal in the DFT code (2 atoms): 9 s on 8 vCPUs (AMD EPYC).", "PBEsol relaxation of a clean slab, 2 runs (108 atoms): 1,695 to 2,604 s each on 16 vCPUs (AMD EPYC, Intel Xeon).", "search for sites and paths on the learned potential PET-OMat-S v1.0.0 (109 atoms): 585 s on 8 vCPUs (AMD EPYC).", "PBEsol single points that steer the search in the DFT code, 11 runs (109 atoms): 38 to 112 s each on one H100.", "search for sites and paths on the learned potential PET-OMat-S v1.0.0, corrected to the DFT points so far, 19 runs (109 atoms): 283 to 2,231 s each on 8 vCPUs (AMD EPYC, Intel Xeon).", "PBEsol points that settle a minimum, and its search for lower states, in the DFT code, 5 runs (109 atoms): 131 to 205 s each on one H100.", "PBEsol points that settle a saddle, and its search for lower states, in the DFT code, 12 runs (109 atoms): 125 to 841 s each on one H100.", "PBEsol single point of a clean slab, with the search for lower states, in the DFT code (108 atoms): 4,026 s on 16 vCPUs (Intel Xeon 6975P-C).", "PBEsol states of a free atom in the DFT code (1 atoms): 10 s on 8 vCPUs (AMD EPYC).", "PBEsol single points for the adatom's vibrations in the DFT code, 6 runs (109 atoms): 52 to 73 s each on one H100.", "r²SCAN+rVV10 single point of a clean slab, with the search for lower states, in the DFT code (108 atoms): 5,399 s on 16 vCPUs (AMD EPYC 9755).", "r²SCAN+rVV10 states of a free atom in the DFT code (1 atoms): 31 s on 8 vCPUs (AMD EPYC).", "r²SCAN+rVV10 points that settle a minimum, and its search for lower states, in the DFT code, 14 runs (109 atoms): 113 to 357 s each on one H100.", "r²SCAN+rVV10 points that settle a saddle, and its search for lower states, in the DFT code, 38 runs (109 atoms): 98 to 1,196 s each on one H100.", "r²SCAN+rVV10 single points that steer the search in the DFT code, 31 runs (109 atoms): 39 to 152 s each on one H100.", "search for sites and paths on the learned potential PET-OMat-S v1.0.0, corrected to the DFT points so far, 10 runs (109 atoms): 653 to 1,756 s each on 16 vCPUs (AMD EPYC, Intel Xeon).", "RPBE relaxation of a bulk metal in the DFT code (2 atoms): 9 s on 8 vCPUs (AMD EPYC).", "RPBE relaxation of a clean slab, 2 runs (108 atoms): 930 to 3,519 s each on 16 vCPUs (Intel Xeon).", "RPBE single point of a clean slab, with the search for lower states, in the DFT code (108 atoms): 2,625 s on 16 vCPUs (AMD EPYC 9755).", "RPBE states of a free atom in the DFT code (1 atoms): 10 s on 8 vCPUs (AMD EPYC).", "RPBE points that settle a minimum, and its search for lower states, in the DFT code, 8 runs (109 atoms): 66 to 181 s each on one H100.", "RPBE points that settle a saddle, and its search for lower states, in the DFT code, 14 runs (109 atoms): 97 to 452 s each on one H100.", "RPBE single points that steer the search in the DFT code, 3 runs (109 atoms): 28 to 48 s each on one H100."]}